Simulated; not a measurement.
{"formula": "InGa2", "space_group": "Cmmm", "property": "optical response and colour of a metal", "method": {"name": "r²SCAN", "program": "dft", "known_error": "In our tests on 21 metals, its reflectance near 633 nm missed the measured one by 4 percentage points in the median, but by 19 to 28 in copper, TiN and AuAl₂, and in an earlier test by 38 in VN."}, "notes": ["The spectrum is that of independent particles, without local fields or spin–orbit coupling. The free electrons' damping isn't calculated, but taken as 0.1 eV. The transitions between bands are smeared by 0.1 eV, and their lifetimes, which would smooth peaks and dips, are left out.", "A reflectance is a flat surface's at normal incidence, and the colour is that of its mirror reflection in daylight. They and ε are means over polarisations. The film is free-standing and has that mean ε, and the sunlight is AM1.5G. The sphere is far smaller than the wavelength, and a value for a range is a mean over photon energy.", "The lowest plasmon is taken as the first energy at which ε₁ rises through zero with an ε₂ under 2, or under 5 if that zero is sharp. The strongest peak of energy loss can lie far higher. Over 8 eV ε₁ often grazes zero, so the plasmon can be many eV wide, and another zero could have counted. Its energy hasn't been tested against measurement."], "structure": {"cell": {"a": 4.749, "b": 13.093, "c": 4.024}, "sites": [["In", "4i", 0, 0.33, 0], ["Ga", "2a", 0, 0, 0], ["Ga", "2c", 0.5, 0, 0.5], ["Ga", "4j", 0, 0.1436, 0.5]], "relaxed_in": "r²SCAN", "starting_structure": "a calculated one from the Alexandria database"}, "values": {"unscreened_plasma_energy_of_free_electrons_eV": 9.63, "least_unscreened_plasma_energy_over_polarisations_eV": 8.96, "polarisation_of_plasmon_and_onset": "along a", "lowest_plasmon_eV": 12.51, "interband_onset_eV": null, "reflectance_percent": {"450 nm": 91, "550 nm": 91, "633 nm": 90, "650 nm": 90}, "permittivity_at_633_nm": {"ε1": -51, "ε2": 21}, "interband_ε2": {"0.5 eV": 266, "0.75 eV": 97, "1 eV": 70, "1.25 eV": 57, "1.5 eV": 39, "2 eV": 18, "3 eV": 5.1, "5 eV": 1.1}, "plasmonic_quality_−ε1/ε2_at_633_nm": 2.5, "colour_CIELAB": {"L*": 96, "a*": 0, "b*": 0, "C*": 0}, "sunlight_absorbed_by_an_opaque_piece_percent": 9, "daylight_through_a_10_nm_film_percent": 10, "width_of_hyperbolic_range_eV": 0.0, "absorption_of_a_small_sphere_in_water_um2_per_um3": {"400 to 700 nm": 2.7, "700 to 1350 nm": 0.84}, "mean_interband_ε2_from_800_to_2500_nm": 87}, "ground_state": {"method": "r²SCAN", "program": "dft", "energy_above_hull_meV_per_atom": 118, "magnetic_order": "none"}, "notes_on_the_results": {"notes": ["The free electrons' plasma energy is 9.63 eV (10.0 along a, 9.0 along b and 9.9 along c). The plasmon is given for light polarised along a, where the crystal conducts best. With the transitions between bands, the lowest plasmon lies at 12.51 eV, where that polarisation's ε₁ rises through zero and ε₂, with the free electrons' part, is 0.06.", "For light polarised along a, the ε₂ of the transitions between bands is already over 1 at 0.3 eV, the lowest energy that is looked at, so no onset is given. A clear window, in which it stays under 1 just above the plasmon, is looked for only where the plasmon lies under 5 eV.", "At 633 nm, depending on the polarisation, it reflects 92% along a, 90% along b and 89% along c, a contrast of 4 points by the unrounded values.", "The absorption of a small sphere of it in water has no strong, clear peak between 0.5 and 5 eV, but rises to 35 μm² per μm³ by 5 eV. The sphere's plasmon needs ε₁ near −3.5 and a small ε₂.", "The remaining notes are on the crystal's structure and ground state.", "Another structure of this formula, one from Alexandria in space group C2/m, lies 56 meV per atom below the crystal."]}, "run_times": {"this_property": ["r²SCAN single point with independent-particle optics (6 atoms, 480 k-points, 120-point k-mesh for the optics, 77 bands, k·p interpolation between the k-points): 1.9 min on 4 vCPUs (Intel Xeon)."]}}